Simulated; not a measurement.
{"formula": "PtIn5", "space_group": "I4/mcm", "property": "electric field gradients and quadrupole couplings", "method": {"name": "r²SCAN", "program": "dft", "known_error": "These runs use's own PAW data, which differ from the ground state's."}, "notes": ["The gradients are for atoms at rest. Vzz is the tensor's principal value of largest size. A coupling is the size of eQVzz/h, for the isotope's tabulated quadrupole moment Q (Stone, IAEA, INDC(NDS)-0833, 2021). A site's number counts its element's sites in the structure's order.", "Spin–orbit coupling is left out, which can move the gradients at and beside Pt and In. In our tests it moved some heavy elements' by next to nothing, and Bi's in Bi₂Se₃ by over half.", "We haven't compared a gradient at Pt with measurement, so the known error doesn't cover it."], "caution": "Some of these results are doubtful; see the notes after them.", "structure": {"cell": {"a": 7.107, "c": 10.995}, "sites": [["Pt", "4a", 0, 0, 0.25], ["In", "4c", 0, 0, 0], ["In", "16l", 0.1502, 0.6502, 0.1426]], "relaxed_in": "r²SCAN", "starting_structure": "a guess, made by putting other elements into a known structure and scaling its cell"}, "values": {"sites": {"Pt": {"Vzz_1e21_V_per_m2": 2.97, "asymmetry": 0.0, "Vzz_axis": "along c (towards a neighbouring In)"}, "In1": {"Vzz_1e21_V_per_m2": -19.5, "asymmetry": 0.0, "isotope": "115In", "quadrupole_coupling_size_MHz": 365, "highest_NQR_line_MHz": 60.8}, "In2": {"Vzz_1e21_V_per_m2": 2.9, "asymmetry": 0.6, "isotope": "115In", "quadrupole_coupling_size_MHz": 54.1, "highest_NQR_line_MHz": 8.75}}}, "ground_state": {"method": "r²SCAN", "program": "dft", "energy_above_hull_meV_per_atom": 39, "magnetic_order": "none"}, "notes_on_the_results": {"notes": ["By Löwdin's projections in the DFT code, Pt's d orbitals hold 9.05 electrons, and dxy + dx²−y² − (dxz + dyz)/2 − dz² is +0.03, with z along the axis of Vzz. These counts move charge from anions to cations, so they compare only between sites with like neighbours, and to about 0.03 electron. A positive imbalance makes Vzz more positive, but uneven p orbitals, which aren't counted, often outweigh it.", "The gradient at Pt is what is left of large parts that cancel.", "At In1 and In2, a coarser mesh of k-points may change the gradient by up to a quarter, or by 0.04 × 10²¹ V/m² where it is small."]}, "run_times": {"this_property": ["r²SCAN single point with electric field gradients (12 atoms, 9×9×9 k-mesh): 27 s on 4 vCPUs (Intel Xeon).", "r²SCAN single point with electric field gradients on a coarser k-mesh as a check (12 atoms, 7×7×7 k-mesh): 14 s on 4 vCPUs (Intel Xeon).", "r²SCAN single point (12 atoms, 7×7×7 k-mesh): 36 s on 4 vCPUs (Intel Xeon).", "Together these used 5.1 vCPU-minutes."]}}